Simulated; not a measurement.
{"formula": "C12H15BN2", "space_group": "P2_1/m", "property": "band gap", "method": {"name": "HSE06, without phonons or spin–orbit coupling, but for the values that name the coupling", "program": "dft", "known_error": ""}, "notes": ["HSE06's band edges were sought on its k-mesh, at points where the ground state's bands lie at or near their edges, and where its own levels pointed to a narrower gap. So a place that symmetry doesn't fix is usually taken from those bands, and is only rough.", "Coordinates of k are in the reciprocal axes of the conventional cell."], "structure": {"cell": {"a": 8.524, "b": 6.852, "c": 9.196, "beta": 98.68}, "sites": [["C", "2e", 0.0058, 0.25, 0.2218], ["C", "2e", 0.0528, 0.25, 0.375], ["C", "2e", 0.2114, 0.25, 0.436], ["C", "2e", 0.274, 0.25, 0.1932], ["C", "2e", 0.326, 0.25, 0.3432], ["C", "2e", 0.613, 0.25, 0.7405], ["C", "2e", 0.6343, 0.25, 0.8923], ["C", "2e", 0.7445, 0.25, 0.6666], ["C", "2e", 0.7863, 0.25, 0.9751], ["C", "2e", 0.8928, 0.25, 0.7491], ["C", "4f", 0.2683, 0.5557, 0.7908], ["H", "2e", 0.0206, 0.25, 0.9651], ["H", "2e", 0.2454, 0.25, 0.5545], ["H", "2e", 0.3582, 0.25, 0.1154], ["H", "2e", 0.452, 0.25, 0.3846], ["H", "2e", 0.494, 0.25, 0.6792], ["H", "2e", 0.5321, 0.25, 0.9494], ["H", "2e", 0.7315, 0.25, 0.5478], ["H", "2e", 1.0019, 0.25, 0.7024], ["H", "2e", 0.9619, 0.25, 0.4458], ["H", "4f", 0.2255, 0.0819, 0.8316], ["H", "4f", 0.2499, 0.5472, 0.6704], ["H", "4f", 0.3968, 0.5591, 0.8265], ["B", "2e", 0.8184, 0.25, 0.1529], ["N", "2e", 0.1207, 0.25, 0.1346], ["N", "2e", 0.9082, 0.25, 0.8966]], "relaxed_in": "r²SCAN+rVV10", "starting_structure": "a measured one from the Crystallography Open Database"}, "values": {"band_gap_eV": 3.99, "gap_type": "indirect", "valence_top_at": "zone-boundary point k = (0.5, 0, −0.5)", "conduction_bottom_at": "Γ", "least_direct_gap_eV": 4.09, "least_direct_gap_at": "near k = (0.31, 0, −0.33)", "band_gap_with_spin_orbit_eV": 3.99}, "ground_state": {"method": "r²SCAN+rVV10", "program": "dft", "energy_above_hull_meV_per_atom": 222, "band_gap_eV": 3.17, "magnetic_order": "none"}, "notes_on_the_results": {"notes": ["Spin–orbit coupling doesn't change the gap in r²SCAN on this structure, and so is taken not to change HSE06's.", "The remaining notes are on the crystal's structure and ground state.", "Its volume ends 9% smaller than in the measured structure from which it began. The calculation leaves out thermal and zero-point expansion."]}, "run_times": {"this_property": ["HSE06 single point with band energies (60 atoms, 12 k-points, bands at 7 k-points): 40 s on 16 vCPUs (Intel Xeon).", "r²SCAN single point, 2 runs (60 atoms): 10 s (24 k-points) and 37 s (80 k-points) on 16 vCPUs (Intel Xeon).", "r²SCAN single point with band energies, 2 runs (60 atoms, 24 k-points): 6 s (bands at 22 k-points) and 27 s (bands at 69 k-points) on 16 vCPUs.", "r²SCAN+SOC single point with band energies (60 atoms, 24 k-points, with a search for the band edges over many further k-points): 26 s on 16 vCPUs (Intel Xeon).", "Together these used 39 vCPU-minutes.", "Of these, the runs added for a study of the band edges with spin–orbit coupling (methods run: r²SCAN, r²SCAN+SOC) used 28 vCPU-minutes.", "A calculation may also rest on runs that weren't added for it."]}}